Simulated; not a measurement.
{"formula": "LaMg2", "space_group": "P6/mmm", "property": "orbital make-up of the electronic states", "method": {"name": "r²SCAN, with Löwdin's projections of the states", "program": "our DFT code", "known_error": "In our tests on 61 crystals, our DFT code and VASP agreed within 0.05 eV on a centre and 1 point on a share nine times in ten, but another choice of orbitals often changes a share by 10 to 60% of itself, and typically moves a centre by 0.1 eV, or by 0.3 for an early metal's d and 0.7 for a metal's p."}, "notes": ["Our DFT code projects the states on free atoms' orbitals, made orthogonal by Löwdin's method, and our own script averages over energy, so counts and shares are approximate.", "A shell's centre is the mean energy of the middle 80% of its filled states, over all its element's atoms, and its marks are the means around their 10% and 90% points. Its count includes its share of the bonds, so a formally empty shell has one too.", "Energies are from the Fermi level, and states are counted down to −12 eV, or −17 for La 5d. A shell may have gaps between its marks, so its centre is a mean and needn't be a level. Weight in a distant band can pull a mark far out, and the centre too.", "Densities of states are of both spins, and are converged to about 5%, except beside narrow peaks and in dips. Those at the Fermi level are averaged over about 0.1 eV, so beside a steep edge they take in its tail.", "The rest of the states lies in shells that aren't named, such as most elements' outer s, or in no orbital, as between the atoms. Most metals' empty p shells aren't projected on, so their neighbours' counts and shares take in part of that weight.", "The d shell of La is wide enough to take in part of the neighbours' states, so its weight in the filled states and at the Fermi level can be too high.", "The f shell of La is empty in the free atom, so its count is mixed in from other states, and its weight in the filled states and at the Fermi level depends much on the projection."], "structure": {"cell": {"a": 5.388, "c": 3.395}, "sites": [["La", "1a", 0, 0, 0], ["Mg", "2d", "1/3", "2/3", 0.5]], "relaxed_in": "r²SCAN", "starting_structure": "a calculated one from the Alexandria database"}, "values": {"filled_shells": {"La 5d": {"electrons_per_atom": 3.0, "centre_eV": -1.3, "lower_mark_eV": -3.0, "upper_mark_eV": -0.2}, "La 4f": {"electrons_per_atom": 0.1, "centre_eV": -0.61, "lower_mark_eV": -1.9, "upper_mark_eV": -0.1}}, "states_at_the_fermi_level_per_eV_per_atom": 0.8, "mean_states_per_eV_per_atom_in_ranges_from_the_fermi_level": {"−1.5 to 0 eV": 0.74, "−0.3 to 0 eV": 0.92, "0 to 0.3 eV": 0.71, "0 to 1.5 eV": 0.94}, "shares_at_the_fermi_level_percent": {"La 5d": 60, "La 4f": 6, "the rest": 34}, "states_at_the_fermi_level_per_eV_per_atom_of_its_element": {"La 5d": 1.43, "La 4f": 0.15}}, "ground_state": {"method": "r²SCAN", "program": "our DFT code", "energy_above_hull_meV_per_atom": 32, "magnetic_order": "none"}, "notes_on_the_results": {"notes": ["Within 1.5 eV of the Fermi level the density of states, per eV and atom and averaged over about 0.1 eV, is highest (1.51) at +1.45 eV. Within 1.5 eV of the Fermi level it is lowest (0.39) at −1.25 eV.", "The remaining notes are on the crystal's structure and ground state.", "The crystal lies 32 meV per atom above another structure of this formula, a measured one (COD 2206344) in space group Fd-3m."]}, "run_times": {"this_property": ["Our DFT code, r²SCAN single point with density of states (3 atoms, 704 k-points, 3,724-point k-mesh for the density of states): 18 s on 4 vCPUs (Intel Xeon)."]}}